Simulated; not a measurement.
{"formula": "BaHBr", "space_group": "P4/nmm", "property": "band gap", "method": {"name": "HSE06, without phonons or spin–orbit coupling, but for the values that name the coupling", "program": "dft", "known_error": "In our tests on ten ionic halides to which it gave 4 to 6 eV, HSE06 was 1.1 to 2.6 eV narrower than the measured band gap."}, "values": {"band_gap_eV": 4.1, "gap_type": "direct", "valence_top_at": "Z", "conduction_bottom_at": "Z", "least_direct_gap_eV": 4.1, "band_gap_with_spin_orbit_eV": 4.08}, "structure": {"origin_choice": 2, "cell": {"a": 4.52, "c": 7.32}, "sites": [["Ba", "2c", 0.25, 0.25, 0.1943], ["H", "2a", 0.75, 0.25, 0], ["Br", "2c", 0.25, 0.25, 0.6568]], "relaxed_in": "r²SCAN+rVV10", "starting_structure": "a measured one from the Crystallography Open Database"}, "ground_state": {"method": "r²SCAN+rVV10", "program": "dft", "energy_above_hull_meV_per_atom": 0, "band_gap_eV": 3.43, "magnetic_order": "none"}, "notes_on_the_results": {"notes": ["The gap with spin–orbit coupling is HSE06's, less the 0.02 eV that the coupling takes from the gap in r²SCAN on this structure."]}, "run_times": {"this_property": ["HSE06 single point (6 atoms, 32 k-points): 4 s on 16 vCPUs (AMD EPYC).", "r²SCAN single point, 2 runs (6 atoms): 4 s (64 k-points) and 6 s (256 k-points) on 4 vCPUs (AMD EPYC).", "r²SCAN single point with band energies, 2 runs (6 atoms, 64 k-points): 5 s (bands at 18 k-points) and 6 s (bands at 63 k-points) on 4 vCPUs (AMD EPYC).", "r²SCAN+SOC single point with band energies (6 atoms, 64 k-points, with a search for the band edges over many further k-points): 6 s on 16 vCPUs (AMD EPYC).", "Together these used 4.1 vCPU-minutes.", "Of these, the runs added for a study of the band edges with spin–orbit coupling (methods run: r²SCAN, r²SCAN+SOC) used 3.0 vCPU-minutes.", "A calculation may also rest on runs that weren't added for it."]}}